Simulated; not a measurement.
{"title": "Co-reactant's ligand exchange, on α-cristobalite SiO₂(101) with 4.9 single silanols per nm²: first SiH₃(NiPr₂) binds at O–H and loses NiPr₂ as HNiPr₂; and in this step glycol replaces the grafted group's H with OCH₂CH₂OH, releasing H₂", "sort": "co-reactant's ligand exchange", "process": "Steps of this sort occur in a co-reactant's half-cycle of atomic layer deposition. These molecules and this surface are one of many combinations that were calculated for comparison, and need not be a working process.", "equation": "O–SiH₃* + glycol → O–SiH₂(OCH₂CH₂OH)* + H₂", "notation": "A star marks what is bound to the surface. The atoms before a grafted atom count the surface's hydrogens that its ligands have taken, and it may be bonded to more. NiPr₂ is diisopropylamido.", "surface": "α-cristobalite SiO₂(101) with 4.9 single silanols per nm², carrying the product of O–H* + SiH₃(NiPr₂) → O–SiH₃* + HNiPr₂. Its Si atom is bonded to one O of the face's own", "molecules": ["SiH₃(NiPr₂), (diisopropylamino)silane (DIPAS)", "glycol, ethylene glycol", "H₂, hydrogen"], "series": [{"series": "on α-cristobalite SiO₂(101) with 4.9 single silanols per nm²: first SiH₃(NiPr₂) binds at O–H and loses NiPr₂ as HNiPr₂; and in this step HY replaces the grafted group's H with Y, releasing H₂", "what_changes": "the molecule HY", "here": "glycol"}], "method": {"slab": "The slab was cut from the bulk crystal, with two sheets of tetrahedra. Its lowest layers are held at the bulk's places, and their cut bonds are capped with H. Its top was annealed with the learned potential PET-MAD-S 1.6, and r²SCAN+rVV10 then chose among several forms. The cell has r²SCAN+rVV10's own lattice constants. For this record DFT relaxed all but the 40 held atoms of the slab's 115 (Si₃₃H₁₈O₆₄), in a periodic cell of 12.86 by 12.86 Å at 99° (1.63 nm²) that is 25 Å high. Any DFT that went into making the slab beforehand, as for its lattice constants, was done in our DFT code, another plane-wave PAW code.", "dft": "Plane-wave PAW DFT in VASP 6.6.1, with a cutoff of 500 eV, the Γ point alone, Gaussian smearing of 0.01 eV and a dipole correction. Each gas is one molecule in a box, at the same cutoff. The PAW datasets are VASP's C_GW_new, H_GW, O_GW_new and Si, whose projectors are applied in real space on slabs. Structures were converged on r²SCAN+rVV10's own forces, to 0.03 eV/Å unless a doubt says otherwise, by our optimiser, in which a learned potential only chooses the next point. Each energy is then a single point from a fresh start, with its total moment held at a whole number. Where a closed shell on a slab had orbitals that polarise easily, or a narrow gap, a start with opposed moments was tried too, and a triplet if that won, if the gap was narrow or, in r²SCAN+rVV10, if one atom had filled and empty levels close together. A molecule with a small gap was tried at other total moments. Other methods began from r²SCAN+rVV10's moments, and on a slab kept an open shell's total. The lowest state is given, and that search can miss a lower one. The values in HSE06-D3(BJ), rev-vdW-DF2 and RPBE are such single points on r²SCAN+rVV10's structures, and not those methods' own minima or saddles. RPBE has no dispersion term, so can put a state that dispersion binds, as it does a large adsorbed molecule, far too high. Short launches in RPBE start each run, seed its spins, and print the charges of r²SCAN+rVV10's orbitals, which they then hold still. Their energies and forces, of which VASP can warn, aren't used.", "search": "Paths were searched with the potential PET-MAD (PET-MAD-S 1.6, learned from r²SCAN without spin), with D3(BJ) added. From 8 choices of reacting atoms it relaxed 224 poses with the bonds half made, tried to climb from 32 of them to saddles, and drove the bonds from 20 other starts, and found 50 paths, repeats included. The choices were of these sorts: at the grafted Si, with the molecule's hydrogen going straight to the H; at the grafted Si, with the molecule's proton passed on by an OH bonded to one Si. A second learned potential made 192 further searches for saddles and relaxed 200 poses of the adsorbed gas. The path that is given began as the second potential's proposal. 9 of the lowest paths were then tried in DFT. The record gives one that runs downhill from the gas if there is one, and otherwise the lowest, preferring those without side reactions. Each saddle has a negative curvature in DFT, and was followed down on both sides. A lower path, or another reaction altogether, may exist. Any barrier between the gas and the path's start wasn't searched for in DFT.", "clusters": "A value “on a cluster” is the slab's in HSE06-D3(BJ), plus the named method's less HSE06-D3(BJ)'s on C2H14O4Si2, which is cut from each structure around the reacting atoms, with H on its 4 cut bonds. A gas is its own cluster. Those runs are PySCF's, all-electron and scalar-relativistic (X2C), with density fitting and no counterpoise correction. The functionals are in x2c-TZVPPall with added diffuse functions, and the VV10 and rVV10 terms are evaluated on densities that were converged without them. CCSD(T) is on restricted Hartree–Fock orbitals in x2c-TZVPPall, with a frozen core, and without the empty natural orbitals that MP2 and HSE06 hardly fill. MP2 adds those orbitals and the step to x2c-QZVPPall with diffuse functions, without extrapolating. Whatever the cluster leaves out, such as most of a molecule's binding by dispersion, stays the hybrid's. As a test of the cut, the change from r²SCAN+rVV10 to HSE06-D3(BJ) in the barrier differs by 0.10 eV between cluster and slab, or 7% of that value. In six other cases, ωB97M-V's values on a cluster lay a mean 0.07 eV (6%) from its values on the whole slab in our DFT code, mostly binding more, and 0.19 eV (25%) for one adsorption.", "zero_point_terms": "They are harmonic, from the vibrations of 18 atoms at and around the reacting bonds, with all the others held. Each is for r²SCAN+rVV10's own states, and needn't suit a method whose value is between others. DFT's are from central differences of 0.03 Å, which soften the turning of an X–H, so that a free H₂'s or HF's reads up to about 200i cm⁻¹. "}, "known_errors": ["This sort of step missed our check against measurements. Against 4 measured apparent activation energies, of silanes with silica's OH and of water with Al–CH₃, with zero-point terms added, r²SCAN+rVV10 was off by 0.27 eV on average (31% of their mean size), and too low in 2. On the same structures the error was 0.26 eV (30%) in HSE06-D3(BJ), 0.28 eV (33%) in rev-vdW-DF2, 0.48 eV (56%) in RPBE. Of 5 differences over 0.3 eV between those cases, r²SCAN+rVV10 had the right sign in 3, and was off by 0.45 eV (55%) on average. One reference was measured in supercritical CO₂, and one is our slope through two measured rates. No barrier of a metal precursor, or on a nitride, was checked. As a rough test of energies, one molecule's ligand exchanges in r²SCAN+rVV10 released this share of a whole cycle's measured heat, which includes the film's condensation: 72% for Al₂O₃. These checks, and any counts of repeated searches, are from calculations in our DFT code, another code. On our DFT code's structures for 81 cases, VASP's barriers and energies differed from that code's by a mean 0.016 eV in r²SCAN+rVV10 (1.4% of their mean size), by 0.009 eV or less in HSE06-D3(BJ) and RPBE (under 1%), and by 0.031 eV in rev-vdW-DF2 (3%). In the 38 quickest of 64 cases that were repeated whole, r²SCAN+rVV10's values differed by a median 0.013 eV (1%). But three of those searches ended with another path or site, and had values up to fourfold, or 1.5 eV, apart.", "In 97 random steps of this kind, searched with one potential, a second search with twice the tries found a path more than 0.1 eV lower, or one with no barrier, in 16, where barriers averaged 0.9 eV. Three slower ones hadn't ended, and neither search can find a mechanism that wasn't among its routes.", "In our DFT code, a finer k-mesh moved barriers and reaction energies by under 0.01 eV on average (under 1%), and by 0.17 eV at most.", "Energies are electronic ones, extrapolated to no smearing, with no zero-point, thermal or entropy terms and no spin–orbit coupling. They hold for this slab and coverage, and the slab's size wasn't varied for this case."], "doubts": ["Some of these results are doubtful; see the notes after them."], "reacting_bonds": {"site_and_mechanism": "at the grafted Si, with the molecule's proton passed on by an OH bonded to one Si", "bonds_to_form": ["Si112–O116", "H120–O105", "H102–H114"], "bonds_to_break": ["O116–H120", "O105–H102", "Si112–H114"]}, "outcome": "One saddle was found on the path.", "values": [{"quantity": "barrier", "definition": "The energy of the saddle less that of the adsorbed complex. The path itself starts 0.45 eV above the latter, and no barrier between those two was calculated.", "eV": {"r²SCAN+rVV10": 1.47, "CCSD(T) on a cluster": 1.75, "HSE06-D3(BJ)": 1.51, "rev-vdW-DF2": 1.43, "RPBE": 1.5, "ωB97M-V on a cluster": 1.7}, "agreement": "The slab's 3 methods with dispersion span 0.08 eV, or 5% of r²SCAN+rVV10's value.", "zero_point_term_to_add_eV": {"r²SCAN+rVV10": -0.17}}, {"quantity": "saddle's energy from the gas", "definition": "The energy of the saddle less that of the reactants apart. It's negative where the saddle lies below the gas's level.", "eV": {"r²SCAN+rVV10": 0.38, "CCSD(T) on a cluster": 0.76, "HSE06-D3(BJ)": 0.53, "rev-vdW-DF2": 0.45, "RPBE": 1.27, "ωB97M-V on a cluster": 0.72}, "agreement": "The slab's 3 methods with dispersion agree on the sign, and span 0.15 eV, or 39% of r²SCAN+rVV10's value. RPBE, without dispersion, has the same sign as r²SCAN+rVV10.", "zero_point_term_to_add_eV": {"r²SCAN+rVV10": -0.08}}, {"quantity": "reverse barrier", "definition": "The energy of the saddle less that of the path's end.", "eV": {"r²SCAN+rVV10": 1.95, "CCSD(T) on a cluster": 2.3, "HSE06-D3(BJ)": 1.98, "rev-vdW-DF2": 1.95, "RPBE": 2.18, "ωB97M-V on a cluster": 2.23}, "agreement": "The slab's 3 methods with dispersion span 0.03 eV, or 2% of r²SCAN+rVV10's value.", "zero_point_term_to_add_eV": {"r²SCAN+rVV10": 0.05}}, {"quantity": "adsorption energy", "definition": "The energy of the adsorbed complex less that of the reactants apart. It's negative where the gas binds, before it reacts. Only places near the reacting sites were searched.", "eV": {"r²SCAN+rVV10": -1.09, "CCSD(T) on a cluster": -0.99, "HSE06-D3(BJ)": -0.98, "rev-vdW-DF2": -0.98, "RPBE": -0.23, "ωB97M-V on a cluster": -0.99}, "agreement": "The slab's 3 methods with dispersion agree on the sign, and span 0.11 eV, or 10% of r²SCAN+rVV10's value. RPBE, without dispersion, has the same sign as r²SCAN+rVV10.", "zero_point_term_to_add_eV": {"r²SCAN+rVV10": 0.09}}, {"quantity": "reaction energy", "definition": "The energy of the products apart less that of the reactants apart. It's negative where the step releases energy. The surface after was relaxed from this path's end, and may not be in its lowest form.", "eV": {"r²SCAN+rVV10": -1.53, "CCSD(T) on a cluster": -1.49, "HSE06-D3(BJ)": -1.39, "rev-vdW-DF2": -1.45, "RPBE": -0.93, "ωB97M-V on a cluster": -1.46}, "agreement": "The slab's 3 methods with dispersion agree on the sign, and span 0.14 eV, or 9% of r²SCAN+rVV10's value. RPBE, without dispersion, has the same sign as r²SCAN+rVV10.", "zero_point_term_to_add_eV": {"r²SCAN+rVV10": -0.16}}, {"quantity": "reaction energy to the lowest product found", "definition": "The same equation's energy, to the lowest product of a separate search over sites and conformers, which a learned potential proposed and DFT relaxed. No path to that product was calculated. This case's series take this value. Its route or site, before it relaxed: at the grafted Si, with the molecule's proton passed on by an OH bonded to one Si. In it O106 is bonded to H120 and Si82; Si112 is bonded to H113, H114, O98 and O116; O116 is bonded to C117 and Si112; H120 is bonded to O106. It's the lower of the two in r²SCAN+rVV10, but in RPBE the product of the plain reaction energy lies lower.", "eV": {"r²SCAN+rVV10": -1.68, "HSE06-D3(BJ)": -1.5, "rev-vdW-DF2": -1.57, "RPBE": -0.85}, "agreement": "The slab's 3 methods with dispersion agree on the sign, and span 0.18 eV, or 11% of r²SCAN+rVV10's value. RPBE, without dispersion, has the same sign as r²SCAN+rVV10."}, {"quantity": "reaction energy before anything leaves", "definition": "The energy of the path's end less that of the reactants apart.", "eV": {"r²SCAN+rVV10": -1.58, "CCSD(T) on a cluster": -1.54, "HSE06-D3(BJ)": -1.45, "rev-vdW-DF2": -1.5, "RPBE": -0.91, "ωB97M-V on a cluster": -1.51}, "agreement": "The slab's 3 methods with dispersion agree on the sign, and span 0.13 eV, or 8% of r²SCAN+rVV10's value. RPBE, without dispersion, has the same sign as r²SCAN+rVV10.", "zero_point_term_to_add_eV": {"r²SCAN+rVV10": -0.12}}, {"quantity": "desorption energy of what leaves", "definition": "The energy of the products apart less that of the path's end. It includes the surface's relaxation afterwards, and no barrier to it was searched for.", "eV": {"r²SCAN+rVV10": 0.05, "CCSD(T) on a cluster": 0.05, "HSE06-D3(BJ)": 0.06, "rev-vdW-DF2": 0.05, "RPBE": -0.02, "ωB97M-V on a cluster": 0.05}, "agreement": "The slab's 3 methods with dispersion agree on the sign, and span 0.01 eV.", "zero_point_term_to_add_eV": {"r²SCAN+rVV10": -0.04}}], "rate_constants": {"about": "log₁₀ of rates in s⁻¹ over one saddle at one site, by harmonic transition-state theory. Each takes its method's energies, and r²SCAN+rVV10's quantum vibrations of the atoms that the zero-point terms cover, with those under 50 cm⁻¹ raised to that. The spread is that of the methods with dispersion. It isn't the whole error, since tunnelling, other paths, anharmonic motion and the other atoms' entropy are left out. None is given where a barrier is too low for the theory, or from a molecule that the method binds by under 3kT. They haven't been checked against measurements, and aren't rates of growth or etching.", "tables": [{"of": "From the gas over the saddle. It's for a free site and an ideal gas at 1 Torr, and holds while adsorbed molecules mostly desorb again. None is given where they would mostly fill the site.", "rates": [{"celsius": 100, "log10_per_second": {"r²SCAN+rVV10": null, "CCSD(T) on a cluster": -10.5, "HSE06-D3(BJ)": -7.3, "rev-vdW-DF2": -6.3, "RPBE": -17.3, "ωB97M-V on a cluster": -9.8}}, {"celsius": 200, "log10_per_second": {"r²SCAN+rVV10": -4.5, "CCSD(T) on a cluster": -8.6, "HSE06-D3(BJ)": -6.1, "rev-vdW-DF2": -5.3, "RPBE": -14.0, "ωB97M-V on a cluster": -8.1}, "spread_in_decades": 4.1}, {"celsius": 300, "log10_per_second": {"r²SCAN+rVV10": -4.0, "CCSD(T) on a cluster": -7.4, "HSE06-D3(BJ)": -5.3, "rev-vdW-DF2": -4.6, "RPBE": -11.8, "ωB97M-V on a cluster": -7.0}, "spread_in_decades": 3.4}, {"celsius": 400, "log10_per_second": {"r²SCAN+rVV10": -3.6, "CCSD(T) on a cluster": -6.5, "HSE06-D3(BJ)": -4.8, "rev-vdW-DF2": -4.2, "RPBE": -10.3, "ωB97M-V on a cluster": -6.1}, "spread_in_decades": 2.9}]}, {"of": "From the adsorbed complex over the saddle. The molecule can desorb instead, so this doesn't rank gases by how readily they react.", "rates": [{"celsius": 100, "log10_per_second": {"r²SCAN+rVV10": -5.3, "CCSD(T) on a cluster": -9.2, "HSE06-D3(BJ)": -6.0, "rev-vdW-DF2": -4.9, "RPBE": -5.8, "ωB97M-V on a cluster": -8.6}, "spread_in_decades": 4.3}, {"celsius": 200, "log10_per_second": {"r²SCAN+rVV10": -1.7, "CCSD(T) on a cluster": -4.7, "HSE06-D3(BJ)": -2.2, "rev-vdW-DF2": -1.3, "RPBE": -2.1, "ωB97M-V on a cluster": -4.2}, "spread_in_decades": 3.4}, {"celsius": 300, "log10_per_second": {"r²SCAN+rVV10": 0.7, "CCSD(T) on a cluster": -1.8, "HSE06-D3(BJ)": 0.2, "rev-vdW-DF2": 1.0, "RPBE": null, "ωB97M-V on a cluster": -1.4}, "spread_in_decades": 2.8}, {"celsius": 400, "log10_per_second": {"r²SCAN+rVV10": 2.3, "CCSD(T) on a cluster": 0.2, "HSE06-D3(BJ)": 2.0, "rev-vdW-DF2": 2.6, "RPBE": null, "ωB97M-V on a cluster": 0.5}, "spread_in_decades": 2.4}]}]}, "notes": ["HSE06-D3(BJ)'s exact exchange is on VASP's coarser grid (PRECFOCK = Fast). "], "states": {"about": "All of these are r²SCAN+rVV10's, unless a key names another method. An atom's number is its place in the cell, and a bonded neighbour is any atom within about 1.3 times the sum of the covalent radii, which at a saddle can be a mere contact. Energies count from the surface before the step, with any arriving gas far away. An imaginary wavenumber is from DFT's curvature along a direction that the optimiser's model gave, so its size is roughly a lower limit. Stiff vibrations are the harmonic ones above 1300 cm⁻¹, of the atoms around the reacting bonds alone. A slab's gap and edges are those of the whole thin slab at its k-points, surface states and underside included, so they aren't the material's own. Where a molecule has no bound empty level, its LUMO is a state of its box. The dipole is the whole cell's, and is positive where its positive end is on top. Bader's charges are from VASP's smooth valence density, in basins that critic2 found, and in tests lay up to 0.23 e from those of our DFT code (about 6% of Si's, and 10% of H's). ", "in_order": [{"state": "the surface before the step", "is": "a minimum", "lengths_Å": {"H102–H114": 2.71, "O105–H102": 0.97, "Si112–H114": 1.48}, "stiff_vibrations_per_cm": [2197, 2235, 2248, 3757], "bonded_neighbours_Å": {"H102": "O105 0.97", "O105": "H102 0.97, Si81 1.62", "Si112": "H114 1.48, H115 1.48, H113 1.49, O98 1.63", "H114": "Si112 1.48"}, "bader_charges_e": {"H102": 0.69, "O105": -1.49, "Si112": 2.78, "H114": -0.64}, "gap_eV": {"r²SCAN+rVV10": 6.59, "HSE06-D3(BJ)": 7.51}, "band_edges_from_the_vacuum_eV": {"r²SCAN+rVV10": {"highest_filled": -8.12, "lowest_empty": -1.52}, "HSE06-D3(BJ)": {"highest_filled": -8.85, "lowest_empty": -1.34}}, "dipole_e_Å": 0.0}, {"state": "the arriving gas", "is": "a molecule of C₂H₆O₂", "lengths_Å": {"O116–H120": 0.96}, "bonded_neighbours_Å": {"O116": "H120 0.96, C117 1.42", "H120": "O116 0.96"}, "bader_charges_e": {"O116": -1.19, "H120": 0.64}, "homo_lumo_gap_eV": {"r²SCAN+rVV10": 6.16, "HSE06-D3(BJ)": 6.82}}, {"state": "the adsorbed complex", "is": "a minimum off the path, the lowest that was found with the gas whole, which may lie at another site", "energy_eV": -1.09, "lengths_Å": {"O116–H120": 0.98, "O116–H109": 1.75, "O119–H104": 1.78}, "bonded_neighbours_Å": {"H104": "O100 0.98", "H109": "O106 0.99", "O116": "H120 0.98, C117 1.43", "O119": "H125 0.98, C118 1.44", "H120": "O116 0.98"}, "bader_charges_e": {"H104": 0.69, "H109": 0.7, "O116": -1.21, "O119": -1.23, "H120": 0.66, "sum over the atoms from the gas": 0.04}, "gap_eV": {"r²SCAN+rVV10": 6.26, "HSE06-D3(BJ)": 7.3}, "dipole_e_Å": 0.39}, {"state": "the path's start", "is": "a minimum", "energy_eV": -0.64, "lengths_Å": {"Si112–O116": 4.18, "H120–O105": 1.99, "H102–H114": 2.86, "O116–H120": 0.97, "O105–H102": 0.97, "Si112–H114": 1.48}}, {"state": "the saddle", "is": "a saddle", "energy_eV": 0.38, "lengths_Å": {"Si112–O116": 1.78, "H120–O105": 1.25, "H102–H114": 1.1, "O116–H120": 1.15, "O105–H102": 1.14, "Si112–H114": 1.77}, "angles_deg": {"H120–O116–Si112": 114, "H114–Si112–O116": 80, "O116–H120–O105": 157, "H102–O105–H120": 81, "O105–H102–H114": 159, "Si112–H114–H102": 119}, "imaginary_wavenumber_per_cm": 1039, "bonded_neighbours_Å": {"H102": "O105 1.14", "O105": "H102 1.14, H120 1.25, Si81 1.64", "Si112": "H115 1.48, H113 1.50, H114 1.77, O98 1.65, O116 1.78", "H114": "Si112 1.77", "O116": "H120 1.15, C117 1.44, Si112 1.78", "H120": "O116 1.15, O105 1.25"}, "bader_charges_e": {"H102": 0.51, "O105": -1.43, "Si112": 2.9, "H114": -0.56, "O116": -1.35, "H120": 0.67}, "gap_eV": {"r²SCAN+rVV10": 5.43, "HSE06-D3(BJ)": 6.08}, "dipole_e_Å": 0.48}, {"state": "the path's end", "is": "a minimum", "energy_eV": -1.58, "lengths_Å": {"Si112–O116": 1.65, "H120–O105": 0.98, "H102–H114": 0.75, "O116–H120": 1.72, "O105–H102": 2.7, "Si112–H114": 3.95}, "bonded_neighbours_Å": {"H102": "H114 0.75", "O105": "H120 0.98, Si81 1.62", "Si112": "H113 1.48, H115 1.48, O98 1.61, O116 1.65", "H114": "H102 0.75", "O116": "C117 1.43, Si112 1.65", "H120": "O105 0.98"}, "bader_charges_e": {"H102": 0.0, "O105": -1.51, "Si112": 2.94, "H114": 0.01, "O116": -1.39, "H120": 0.69}, "gap_eV": {"r²SCAN+rVV10": 6.47, "HSE06-D3(BJ)": 7.5}, "dipole_e_Å": 0.49}, {"state": "the surface after the step", "is": "a minimum", "lengths_Å": {"Si112–O116": 1.65, "H120–O105": 0.98, "O116–H120": 1.72}, "bonded_neighbours_Å": {"O105": "H120 0.98, Si81 1.62", "Si112": "H113 1.48, H115 1.48, O98 1.61, O116 1.65", "O116": "C117 1.43, Si112 1.65", "H120": "O105 0.98"}, "bader_charges_e": {"O105": -1.51, "Si112": 2.94, "O116": -1.39, "H120": 0.69}, "gap_eV": {"r²SCAN+rVV10": 6.46, "HSE06-D3(BJ)": 7.46}, "band_edges_from_the_vacuum_eV": {"r²SCAN+rVV10": {"highest_filled": -7.43, "lowest_empty": -0.97}, "HSE06-D3(BJ)": {"highest_filled": -8.25, "lowest_empty": -0.79}}, "dipole_e_Å": 0.48}, {"state": "the leaving gas", "is": "a molecule of H₂", "lengths_Å": {"H102–H114": 0.74}, "stiff_vibrations_per_cm": [4380], "bonded_neighbours_Å": {"H102": "H114 0.74", "H114": "H102 0.74"}, "bader_charges_e": {"H102": 0.03, "H114": -0.03}, "homo_lumo_gap_eV": {"r²SCAN+rVV10": 10.86, "HSE06-D3(BJ)": 11.46}}]}, "structures": {"about": "Positions in Å of the reacting groups and the atoms that hold them, with the vacuum along +z. The slab is periodic in its plane, so two bonded atoms may be printed a cell apart. The minima and saddles are r²SCAN+rVV10's.", "the path's start": "Si81 5.07 12.26 12.78; O98 1.31 11.22 13.83; H102 5.07 10.59 14.26; O105 4.84 11.53 14.21; Si112 1.71 11.01 15.40; H113 2.35 12.24 15.90; H114 2.63 9.85 15.55; H115 0.47 10.74 16.17; O116 5.20 12.84 16.80; C117 4.53 14.04 17.11; C118 4.61 15.06 16.00; O119 3.87 14.53 14.88; H120 4.89 12.53 15.93; H121 5.00 14.45 18.01; H122 3.47 13.86 17.35; H123 5.65 15.22 15.71; H124 4.18 16.02 16.33; H125 4.13 15.01 14.09", "the saddle": "Si81 5.13 12.36 12.75; O98 1.36 11.11 13.92; H102 4.26 10.75 14.24; O105 4.98 11.64 14.21; Si112 2.05 10.86 15.40; H113 1.07 11.64 16.22; H114 3.41 10.12 14.55; H115 1.98 9.52 16.04; O116 3.37 11.94 15.91; C117 3.25 13.04 16.84; C118 4.14 14.17 16.41; O119 3.65 14.62 15.14; H120 4.24 12.00 15.16; H121 3.55 12.69 17.83; H122 2.20 13.35 16.87; H123 5.18 13.85 16.32; H124 4.08 14.97 17.16; H125 4.21 15.31 14.78", "the path's end": "Si81 5.09 12.27 12.75; O98 1.25 11.22 13.85; H102 4.88 9.94 16.38; O105 4.91 11.44 14.13; Si112 1.36 11.48 15.44; H113 0.30 12.39 15.92; H114 4.48 9.36 16.63; H115 1.34 10.19 16.16; O116 2.83 12.22 15.66; C117 3.20 13.00 16.80; C118 4.12 14.11 16.36; O119 3.37 15.04 15.59; H120 4.16 11.71 14.70; H121 3.71 12.36 17.53; H122 2.31 13.43 17.27; H123 4.96 13.70 15.78; H124 4.53 14.60 17.25; H125 3.95 15.54 15.00"}, "notes_on_the_results": {"doubts": ["The path's start lies 0.45 eV above the adsorbed complex. No path up to it was converged, so a higher saddle may lie there. Or a much easier way may start from that complex."]}, "run_times": ["search for the lowest product with the learned potential PET-MAD and D3(BJ), 2 runs (125 to 137 atoms): 421 to 790 s each on 16 vCPUs (AMD EPYC, Intel Xeon).", "first guesses at the step's saddles with the learned potential PET-MAD and D3(BJ), 2 runs (125 to 137 atoms): 510 to 559 s each on 16 vCPUs (AMD EPYC).", "relaxations with a learned potential, and not DFT, 3 runs (115 to 125 atoms): 38 to 56 s each on one shared H100.", "checks of the proposed structures with the learned potential PET-MAD and D3(BJ), 3 runs (125 to 137 atoms): 38 to 229 s each on 8 vCPUs (AMD EPYC, Intel Xeon).", "search for the step's paths with the learned potential PET-MAD and D3(BJ) (125 atoms): 3,162 s on 16 vCPUs (Intel Xeon).", "searches for saddles and their ends with a learned potential, and not DFT, 3 runs (125 atoms): 23 to 146 s each on one shared H100.", "single points of a molecule or a capped cluster in HSE06-D3(BJ), ωB97M-V, r²SCAN+rVV10, in a triple-zeta basis, in PySCF, 7 runs (2 to 22 atoms): 5 to 137 s each on 8 vCPUs (AMD EPYC).", "CCSD(T) of a molecule or a capped cluster in a triple-zeta basis, with MP2 in a quadruple-zeta one, in PySCF, 3 runs (2 to 12 atoms): 4 to 40 s each on 8 vCPUs (AMD EPYC).", "CCSD(T) of a molecule or a capped cluster in a triple-zeta basis, with MP2 in a quadruple-zeta one, in PySCF, 4 runs (20 to 22 atoms): 688 to 1,000 s each on 16 vCPUs (AMD EPYC, Intel Xeon)."]}